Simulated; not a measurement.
{"formula": "Ca4ScTa3N8", "space_group": "R-3m", "property": "relaxed structure and formation energy", "method": {"name": "r²SCAN", "program": "dft", "known_error": "On compounds other than oxides and halides in our tests, it missed measured formation enthalpies by 0.06 eV per atom and volumes by 1.6% on average. Its competing phases and elements may have used any of our builds. Put on one zero, their energies agreed within 0.13 meV per atom in nine of ten, but about one magnetic run in fifty ended in another state."}, "notes": ["A learned potential took the relaxation's first steps, and DFT finished it. No distortion of lower symmetry was looked for, except any that an order of spins or orbitals brings, so the crystal may be unstable against one.", "The values with spin–orbit coupling rest on a further run, with no atom moved. All the others leave it out.", "The hull is built from a list of measured and predicted phases of these elements, in the same method. Most of those were relaxed by a learned potential and then loosely by DFT, which in a few left the potential's cell as it was.", "In our tests the cohesive energies of 22 transition metals missed by 0.4 eV per atom on average, and a compound carries its elements' errors in proportion.", "The states at the Fermi level are averaged over about 0.1 eV.", "A label such as Ca1 counts that element's sites, in the structure's order.", "The formation energy is relative to fcc Ca, hcp Sc (ferromagnetic in r²SCAN, unlike the real metal; the moments lower that metal by about 40 meV per Sc atom), bcc Ta and N₂ molecules.", "Our list of phases has no other structure of this formula, so none was compared."], "structure": {"cell": {"a": 6.384, "c": 16.579}, "sites": [["Ca", "3a", 0, 0, 0], ["Ca", "9e", 0.5, 0, 0], ["Sc", "3b", 0, 0, 0.5], ["Ta", "9d", 0.5, 0, 0.5], ["N", "6c", 0, 0, 0.2375], ["N", "18h", 0.161, 0.839, 0.0967]], "relaxed_in": "r²SCAN", "before_relaxation": {"source": "a calculated one from the Alexandria database", "space_group": "R-3m", "cell": {"a": 6.421, "c": 16.666}, "sites": [["Ca", "3a", 0, 0, 0], ["Ca", "9e", 0.5, 0, 0], ["Sc", "3b", 0, 0, 0.5], ["Ta", "9d", 0.5, 0, 0.5], ["N", "6c", 0, 0, 0.2377], ["N", "18h", 0.1611, 0.8389, 0.0966]]}}, "values": {"formation_energy_eV_per_atom": -1.557, "energy_above_hull_meV_per_atom": 19, "cohesive_energy_eV_per_atom": 6.22, "band_gap_eV": 0.0, "states_at_fermi_level_per_eV_per_atom": 0.19, "unenhanced_sommerfeld_coefficient_mJ_per_K2_per_mol_of_atoms": 0.44, "density_g_per_cm3": 7.32, "volume_Å3_per_atom": 12.19, "magnetic_order": "none", "formation_energy_with_spin_orbit_eV_per_atom": -1.554, "band_gap_with_spin_orbit_eV": 0.0, "states_at_fermi_level_with_spin_orbit_per_eV_per_atom": 0.19, "dimensions_of_bonding": 3, "is_polar": false, "nearest_neighbours_Å": {"Ta–N": 2.15, "Sc–N": 2.23, "Ca–N": 2.4}, "neighbours": {"Ca1": "6 N at 2.40 Å [CaN₆ octahedron, angles 80 to 100°]", "Ca2": "6 N (2 at 2.43 and 4 at 2.47 Å) [CaN₆ octahedron, angles 81 to 99°]", "Sc": "6 N at 2.23 Å and 6 Ta at 3.19 Å [ScN₆ octahedron, angles 85 to 95°]", "Ta": "6 N (4 at 2.15 and 2 at 2.19 Å), 4 Ta at 3.19 Å and 2 Sc at 3.19 Å [TaN₆ octahedron, angles 85 to 95°]", "N1": "3 Ta at 2.19 Å and 3 Ca at 2.43 Å", "N2": "2 Ta at 2.15 Å, 1 Sc at 2.23 Å and 3 Ca (1 at 2.40 and 2 at 2.47 Å)"}, "shortest_distances_of_other_pairs_Å": {"Ca–Ca": 3.19, "Ca–Sc": 3.32, "Ca–Ta": 3.32}, "lowest_mixture_of_other_formulas": [{"formula": "Ca2TaN3", "space_group": "Cmc2_1", "share_of_atoms": 0.75, "formation_energy_eV_per_atom": -1.48, "structure_is_by_analogy": true}, {"formula": "ScTaN2", "space_group": "P6_3/mmc", "share_of_atoms": 0.25, "formation_energy_eV_per_atom": -1.867, "structure_is_from": "the Materials Project"}], "energy_above_that_mixture_meV_per_atom": 19}, "notes_on_the_results": {"notes": ["Through its 6 N, Ca1 shares edges with 6 Ca and 6 Ta, and corners with 6 Sc. Through its 6 N, Ca2 shares edges with 6 Ca, 2 Sc and 4 Ta, and corners with 6 Ta. Through its 6 N, Sc shares edges with 6 Ca and 6 Ta, and corners with 6 Ca. Through its 6 N, Ta shares edges with 6 Ca, 2 Sc and 4 Ta, and corners with 6 Ca.", "No lower state came from starting with parallel spins.", "Its Fermi level lies about 1.3 eV above a gap of about 0.5 eV, with 2 electrons between them for every 16 atoms."]}, "run_times": {"relaxation_and_ground_state": ["The learned potential PET-MAD, first guess at the structure, which DFT may not use (16 atoms): 11 s on 4 vCPUs (AMD EPYC).", "r²SCAN single point, 2 runs (16 atoms): 14 s (6×6×6 k-mesh, light settings) and 15 s (4×4×4 k-mesh, spin-polarised) on 4 vCPUs (AMD EPYC).", "r²SCAN single point, 3 runs (16 atoms): from 7 s (6×6×6 k-mesh, spin-polarised, light settings) to 14 s (11×11×11 k-mesh) on 16 vCPUs (AMD EPYC), summing to 32 s.", "r²SCAN relaxation (16 atoms, 6×6×6 k-mesh, 6 steps): 10 s on 16 vCPUs (AMD EPYC).", "r²SCAN single point with band energies (16 atoms, 6×6×6 k-mesh, bands at 162 k-points): 17 s on 16 vCPUs (AMD EPYC).", "r²SCAN single point with density of states (16 atoms, 98 k-points, 784-point k-mesh for the density of states): 13 s on 16 vCPUs (AMD EPYC).", "r²SCAN+SOC single point with density of states (16 atoms, 98 k-points, 784-point k-mesh for the density of states): 25 s on 16 vCPUs (AMD EPYC).", "Together these used 29 vCPU-minutes."]}}